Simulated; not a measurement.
{"series": "Ru in place of Cu at the grain boundaries of CuAl2 (θ phase)", "what_changes": "the boundary", "about": "These values are gathered from the members' own records, and the series may have further members that aren't given here. A pair of members is compared in the methods that have both. The methods disagree on it if two put it in opposite orders, each by more than any stated margin, and it's otherwise too close to tell if one is within that margin. Signs are counted likewise. A percentage is null where the mean size is within the margin. Agreement between methods doesn't show that they're right.", "quantities": [{"quantity": "segregation energy, in eV: the guest's lowest form at the boundary less its lowest in the bulk, so negative where it's bound", "methods_and_checks": ["r²SCAN relaxations, from a learned potential's search, with the other methods as single points on those structures, scaled to their own lattices. They're at 0 K, with one guest in a small periodic cell. A guest is kept to its named sort of site, in the bulk too, though it may prefer another. In our tests on 6 cases in conducting compounds, twice the area moved the lowest segregation energy by 0.03 eV on average (3% of the mean size, and at most 0.05 eV), and the change in the work of separation by 0.02 eV on average (2% of the mean size, and at most 0.03 eV). Harder searches on other potentials found a form over 0.05 eV lower, in the bulk or at the boundary, in 1 of 20 random cases, and on the faces in 1 of 20. The wider cells were of NiAl, RuAl and TiN, the searches were in those, ZrN and TaN, and neither had a silicide or an antisite. Too few measurements could be compared to pass or fail our segregation energies in conducting compounds. Against the only one, a loosely measured free energy in NiAl, r²SCAN bound the guest too strongly, by 438% of the measured size."], "members": [{"member": "(101)[010] symmetric tilt boundary", "r²SCAN": -0.27, "PBEsol": -0.25, "RPBE": -0.25}, {"member": "(112)[1-10] symmetric tilt boundary", "r²SCAN": -0.9, "PBEsol": -0.84, "RPBE": -0.82}, {"member": "Σ5 (310)[001] symmetric tilt boundary", "r²SCAN": -0.01, "PBEsol": -0.02, "RPBE": -0.05}, {"member": "(211) twin boundary", "r²SCAN": -0.36, "PBEsol": -0.33, "RPBE": -0.33}], "agreement": {"margin": 0.05, "all methods": {"on_each_member's_sign": {"agree": 3, "disagree": 0, "too_close_to_tell": 1}, "on_each_pair's_order": {"agree": 6, "disagree": 0}}, "PBEsol against r²SCAN": {"on_each_member's_sign": {"agree": 3, "disagree": 0, "too_close_to_tell": 1}, "on_each_pair's_order": {"agree": 6, "disagree": 0}, "mean_difference": 0.025, "mean_absolute_difference_as_percent_of_the_mean_size": 7.8, "mean_absolute_difference_in_changes_between_members_as_percent_of_their_mean_size": 8.0}, "RPBE against r²SCAN": {"on_each_member's_sign": {"agree": 3, "disagree": 0, "too_close_to_tell": 1}, "on_each_pair's_order": {"agree": 6, "disagree": 0}, "mean_difference": 0.0225, "mean_absolute_difference_as_percent_of_the_mean_size": 11.0, "mean_absolute_difference_in_changes_between_members_as_percent_of_their_mean_size": 13.4}}}, {"quantity": "change in the ideal work of separation, in eV for each guest, when the boundary is parted into two free faces, with the guest in its lowest form on or just under either face", "methods_and_checks": ["r²SCAN relaxations, from a learned potential's search, with the other methods as single points on those structures, scaled to their own lattices. They're at 0 K, with one guest in a small periodic cell. A guest is kept to its named sort of site, in the bulk too, though it may prefer another. In our tests on 6 cases in conducting compounds, twice the area moved the lowest segregation energy by 0.03 eV on average (3% of the mean size, and at most 0.05 eV), and the change in the work of separation by 0.02 eV on average (2% of the mean size, and at most 0.03 eV). Harder searches on other potentials found a form over 0.05 eV lower, in the bulk or at the boundary, in 1 of 20 random cases, and on the faces in 1 of 20. The wider cells were of NiAl, RuAl and TiN, the searches were in those, ZrN and TaN, and neither had a silicide or an antisite. Too few measurements could be compared to pass or fail our changes to cohesion in conducting compounds. r²SCAN had the right sign for 0 of 2 guests that mechanical tests find to strengthen NiAl's boundaries, or for 2 of 2 with the guest left where the cut finds it. No other compound was checked."], "members": [{"member": "(101)[010] symmetric tilt boundary", "r²SCAN": 0.38, "PBEsol": 0.34, "RPBE": 0.3}, {"member": "(112)[1-10] symmetric tilt boundary", "note": "So its faces are metastable, and the value of a guest that disturbs them is unsure by up to about 0.7 eV.", "r²SCAN": 0.63, "PBEsol": 0.63, "RPBE": 0.68}, {"member": "Σ5 (310)[001] symmetric tilt boundary", "r²SCAN": 0.06, "PBEsol": 0.07, "RPBE": 0.08}, {"member": "(211) twin boundary", "r²SCAN": 0.02, "PBEsol": 0.03, "RPBE": 0.04}], "agreement": {"margin": 0.05, "all methods": {"on_each_member's_sign": {"agree": 3, "disagree": 0, "too_close_to_tell": 1}, "on_each_pair's_order": {"agree": 5, "disagree": 0, "too_close_to_tell": 1}}, "PBEsol against r²SCAN": {"on_each_member's_sign": {"agree": 3, "disagree": 0, "too_close_to_tell": 1}, "on_each_pair's_order": {"agree": 5, "disagree": 0, "too_close_to_tell": 1}, "mean_difference": -0.005, "mean_absolute_difference_as_percent_of_the_mean_size": 5.5, "mean_absolute_difference_in_changes_between_members_as_percent_of_their_mean_size": 7.4}, "RPBE against r²SCAN": {"on_each_member's_sign": {"agree": 3, "disagree": 0, "too_close_to_tell": 1}, "on_each_pair's_order": {"agree": 5, "disagree": 0, "too_close_to_tell": 1}, "mean_difference": 0.0025, "mean_absolute_difference_as_percent_of_the_mean_size": 15.6, "mean_absolute_difference_in_changes_between_members_as_percent_of_their_mean_size": 18.1}}}]}